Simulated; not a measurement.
{"formula": "Ba2Zn2Ga3", "space_group": "C2/m", "property": "orbital make-up of the electronic states", "method": {"name": "r²SCAN, with Löwdin's projections of the states", "program": "our DFT code", "known_error": "In our tests on 61 crystals, our DFT code and VASP agreed within 0.05 eV on a centre and 1 point on a share nine times in ten, but another choice of orbitals often changes a share by 10 to 60% of itself, and typically moves a centre by 0.1 eV, or by 0.3 for an early metal's d and 0.7 for a metal's p."}, "notes": ["Our DFT code projects the states on free atoms' orbitals, made orthogonal by Löwdin's method, and our own script averages over energy, so counts and shares are approximate.", "A shell's centre is the mean energy of the middle 80% of its filled states, over all its element's atoms, and its marks are the means around their 10% and 90% points. Its count includes its share of the bonds, so a formally empty shell has one too.", "In our tests against measurement (in arXiv:1505.05245 and arXiv:2007.11150), r²SCAN put the d states of Zn and Cd 1.6 to 3.2 eV too high.", "Energies are from the Fermi level, and states are counted down to −17 eV. A shell may have gaps between its marks, so its centre is a mean and needn't be a level. Weight in a distant band can pull a mark far out, and the centre too.", "Densities of states are of both spins, and are converged to about 5%, except beside narrow peaks and in dips. Those at the Fermi level are averaged over about 0.1 eV, so beside a steep edge they take in its tail.", "The rest of the states lies in shells that aren't named, such as most elements' outer s, or in no orbital, as between the atoms. Most metals' empty p shells aren't projected on, so their neighbours' counts and shares take in part of that weight.", "The empty d shell of Ba is projected on for the shares, and not for the counts.", "The d shell of Ba is wide enough to take in part of the neighbours' states, so its weight at the Fermi level can be too high.", "These states are calculated without spin–orbit coupling, which would split Ba 5p."], "structure": {"cell": {"a": 12.691, "b": 4.32, "c": 6.932, "beta": 99.44}, "sites": [["Ba", "4i", 0.3263, 0, 0.2738], ["Zn", "4i", 0.4127, 0, 0.8124], ["Ga", "2a", 0, 0, 0], ["Ga", "4i", 0.0658, 0, 0.3727]], "relaxed_in": "r²SCAN", "starting_structure": "a calculated one from the Alexandria database"}, "values": {"filled_shells": {"Ba 5p": {"electrons_per_atom": 6.0, "centre_eV": -13.97, "lower_mark_eV": -14.2, "upper_mark_eV": -13.7}, "Zn 3d": {"electrons_per_atom": 10.0, "centre_eV": -7.51, "lower_mark_eV": -7.8, "upper_mark_eV": -7.3}, "Ga 4s": {"electrons_per_atom": 1.4, "centre_eV": -6.23, "lower_mark_eV": -9.0, "upper_mark_eV": -2.1}, "Ga 4p": {"electrons_per_atom": 2.9, "centre_eV": -2.56, "lower_mark_eV": -7.5, "upper_mark_eV": -0.5}}, "states_at_the_fermi_level_per_eV_per_atom": 0.56, "mean_states_per_eV_per_atom_in_ranges_from_the_fermi_level": {"−1.5 to 0 eV": 0.52, "−0.3 to 0 eV": 0.51, "0 to 0.3 eV": 0.61, "0 to 1.5 eV": 0.48}, "shares_at_the_fermi_level_percent": {"Ba 5d": 43, "Ga 4p": 37, "Ga 4s": 2, "Zn 3d": 1, "the rest": 17}, "states_at_the_fermi_level_per_eV_per_atom_of_its_element": {"Ba 5d": 0.84, "Zn 3d": 0.011, "Ga 4s": 0.029, "Ga 4p": 0.48}}, "ground_state": {"method": "r²SCAN", "program": "our DFT code", "energy_above_hull_meV_per_atom": 87, "magnetic_order": "none"}, "notes_on_the_results": {"notes": ["Within 1.5 eV of the Fermi level the density of states, per eV and atom and averaged over about 0.1 eV, is highest (0.71) at −1.15 eV. It stays above half of that from −1.78 to −0.68 eV, which reaches beyond those 1.5 eV. Within 1.5 eV of the Fermi level it is lowest (0.24) at the upper end of that range."]}, "run_times": {"this_property": ["Our DFT code, r²SCAN single point with density of states, 2 runs (7 atoms, 405 k-points, 2,560-point k-mesh for the density of states): 48 to 49 s each on 16 vCPUs (AMD EPYC).", "Of these, the runs added for the analysis of the shells (methods run: r²SCAN) used 13 vCPU-minutes.", "Of these, the runs added for the analysis of the Fermi level (methods run: r²SCAN) used 13 vCPU-minutes.", "A calculation may also rest on runs that weren't added for it."]}}